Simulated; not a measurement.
{"formula": "YAl3(BO3)4", "space_group": "R32", "property": "relaxed structure and ground state", "method": {"name": "PBE0", "program": "dft", "in_general": "The crystal is relaxed with density functional theory in a plane-wave PAW code, using PBE0, a hybrid functional with a quarter of exact exchange, with spin. DFT starts from a learned potential's guess (PET-MAD or PET-OMat) where that lies near the starting structure, and from the starting structure too where the guess goes far. A few collinear magnetic orders are tried wherever a moment survives, and the relaxation keeps the starting symmetry unless such an order lowers it. All this is at 0 K, for perfectly ordered crystals, without zero-point energy, spin–orbit coupling, a Hubbard U or long-range dispersion forces. Here r²SCAN relaxes each crystal first and searches its magnetic orders. PBE0 then relaxes it again on a coarser k-mesh, and its energy is corrected to the usual mesh by the change that r²SCAN shows between the two. In HSE06, where we tested it, that leaves an error of about 2 meV per atom in an insulator, and up to 20 in a metal. Where both functionals give a crystal no moments and a gap of over 0.15 eV, and r²SCAN shows that the coarser mesh displaces its structure, that is corrected in the same way."}, "values": {"volume_Å3_per_atom": 8.97, "density_g_per_cm3": 3.75, "formation_energy_eV_per_atom": -2.966, "band_gap_eV": 8.18, "least_direct_gap_eV": 8.23, "magnetic_order": "none"}, "structure": {"cell": {"a": 9.27, "c": 7.235}, "sites": [["Y", "3a", 0, 0, 0], ["Al", "9d", 0.4443, 0, 0], ["B", "3b", 0, 0, 0.5], ["B", "9e", 0.5569, 0, 0.5], ["O", "9e", 0.1487, 0, 0.5], ["O", "9e", 0.4086, 0, 0.5], ["O", "18f", 0.0329, 0.8161, 0.1877]], "relaxed_in": "PBE0", "starting_structure": "a calculated one from the Materials Project", "before_relaxation": {"space_group": "R32", "cell": {"a": 9.365, "c": 7.312}, "sites": [["Y", "3a", 0, 0, 0], ["Al", "9d", 0.4448, 0, 0], ["B", "3b", 0, 0, 0.5], ["B", "9e", 0.5565, 0, 0.5], ["O", "9e", 0.1486, 0, 0.5], ["O", "9e", 0.4082, 0, 0.5], ["O", "18f", 0.0324, 0.8159, 0.1882]]}}, "notes_on_the_results": {"notes": ["Relaxed YAl₃(BO₃)₄: space group R32, 20 atoms in the primitive cell, 8.97 Å³ per atom, 3.75 g/cm³", "Neighbours: Y has 6 O at 2.32 Å [distorted YO₆ trigonal prism; 6 more O at 3.05 Å]. Al has 6 O (2 at 1.86, 2 at 1.92 and 2 at 1.93 Å) [AlO₆ octahedron, angles 78 to 98°]. B1 and B2 have 3 O at 1.36 to 1.38 Å. O1 and O2 have 1 B at 1.37 to 1.38 Å and 2 Al at 1.92 to 1.93 Å. O3 has 1 B at 1.36 Å, 1 Al at 1.86 Å (B–O–Al 134°) and 1 Y at 2.32 Å. The shortest Al–Al distance is 3.00 Å and Y–Al 3.64 Å.", "Formation energy: −2.966 eV per atom, from hcp Y (space group P6_3/mmc, ferromagnetic in the lowest state that our search found in PBE0, unlike the real metal), fcc Al (space group Fm-3m), α-rhombohedral B (space group R-3m) and O₂ molecules.", "Magnetism: no moments.", "r²SCAN had relaxed the crystal to 8.99 Å³ per atom.", "Band gap (PBE0): 8.18 eV, indirect, from the zone-boundary point k = (0.5, 0.5, 0) to a point near k = (0.03, 0, 0.56). The least direct gap is 8.23 eV, at a point near k = (0.25, 0, 0.54). On this structure r²SCAN's gap is 6.13 eV, from the zone-boundary point k = (0, 1, 0.5) to a point near k = (0.04, 0, 0.56), and its least direct gap is 6.19 eV. Here k is in the reciprocal axes of the conventional cell."]}, "run_times": {"this_calculation": ["r²SCAN single point, 4 runs (20 atoms): from 5 s (3×3×3 k-mesh) to 12 s (208 k-points) on 4 vCPUs (AMD EPYC), summing to 39 s.", "r²SCAN relaxation (20 atoms, 4×4×4 k-mesh, 6 steps): 11 s on 4 vCPUs (AMD EPYC).", "PBE0 relaxation (20 atoms, 3×3×3 k-mesh, 5 steps): 37 s on 16 vCPUs (Intel Xeon).", "r²SCAN single point with band energies (20 atoms, 4×4×4 k-mesh, bands at 64 k-points): 15 s on 16 vCPUs (Intel Xeon).", "r²SCAN single point with band energies, 2 runs (20 atoms, 4×4×4 k-mesh): 11 s (bands at 46 k-points) and 13 s (bands at 12 k-points) on 4 vCPUs (AMD EPYC).", "PBE0 single point with band energies (20 atoms, 28 k-points, bands at 4 k-points): 22 s on 16 vCPUs (AMD EPYC).", "Together these used 25 vCPU-minutes."]}}